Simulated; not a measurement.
{"formula": "Nb2CuGa", "space_group": "P4/mmm", "property": "plasma frequency and Fermi velocity", "method": {"name": "r²SCAN", "program": "The DFT code and BoltzTraP2 26.3.1", "known_error": "In our tests on 28 metals, its plasma frequencies missed the measured ones by 13% in the median and were mostly too high, most of all in the magnets Fe and FeSn, at 1.7 and 2.6 times the measured."}, "notes": ["BoltzTraP2 interpolated the bands from 294 irreducible k-points. The sums over the Fermi surface are at 300 K, without spin–orbit coupling. The plasma frequency is Drude's, unscreened. All electrons are taken to have one mean free path λ, which isn't calculated. Correlations that make electrons heavier are left out."], "values": {"plasma_frequency_eV": 5.47, "rms_fermi_velocity_1e5_m_per_s": 6.28, "resistivity_times_mean_free_path_1e-16_ohm_m2": 10.9, "lowest_plasma_frequency_eV": 3.58, "highest_plasma_frequency_eV": 6.2, "resistivity_times_mean_free_path_along_best_axis_1e-16_ohm_m2": 8.88, "resistivity_times_mean_free_path_along_worst_axis_1e-16_ohm_m2": 20.2}, "structure": {"cell": {"a": 3.987, "c": 3.916}, "sites": [["Nb", "2e", 0, 0.5, 0.5], ["Cu", "1a", 0, 0, 0], ["Ga", "1c", 0.5, 0.5, 0]], "relaxed_in": "r²SCAN", "starting_structure": "a calculated one from the Alexandria database"}, "ground_state": {"method": "r²SCAN", "program": "dft", "energy_above_hull_meV_per_atom": 106, "magnetic_order": "none"}, "notes_on_the_results": {"notes": ["The plasma frequency is 6.20 eV in the ab plane and 3.58 along c, with a root mean square of 5.47. On their own k-mesh, these sums have 0.45 states per eV and atom at the Fermi level.", "The resistivity times λ is 8.88 × 10⁻¹⁶ Ω m² in the ab plane and 20.2 along c, with a harmonic mean of 10.9."]}, "run_times": {"this_property": ["r²SCAN single point with band energies, 3 runs (4 atoms, 686 k-points): from 12 s (bands at 294 k-points) to 19 s (bands at 320 k-points) on 4 vCPUs (Intel Xeon), summing to 44 s.", "BoltzTraP2, band interpolation and Boltzmann transport, 2 runs (4 atoms, 5 bands): 11 s (120 irreducible k-points) and 11 s (294 irreducible k-points) on 4 vCPUs (AMD EPYC).", "Together these used 4.4 vCPU-minutes."]}}